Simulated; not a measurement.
{"property": "capture of carriers at a defect's level", "host": "rutile GeO₂", "formula": "GeO2", "space_group": "P4_2/mnm", "defect": "Os on a site of Ge", "symbol": "Os_Ge", "level": "(0/-1)", "series": ["Capture at the levels of Os_Ge in rutile GeO₂", "Capture at the (0/-1) level of Os_Ge in rutile GeO₂, alone and with a neighbouring defect", "Capture at the (0/-1) level of defects on a site of Ge in rutile GeO₂", "Capture at the (0/-1) level of Os on a cation's site, in several hosts"], "method": "Every value is calculated by DFT, and not measured, in our plane-wave PAW DFT code. Each is under its method's name: the screened hybrid HSE06; DD-r²SCAN, which is r²SCAN with a share of 1/ε∞ = 0.249 of unscreened exact exchange; the middle-range hybrid HISS; or plain r²SCAN, whose gap is too narrow. The cell has 144 sites, on r²SCAN's lattice, with one mean-value k-point and smooth cutoffs centred on 510 eV (HSE06 and HISS) and 540 eV (DD-r²SCAN and r²SCAN). Each charge's start came from a search of many sites, shapes and spins in r²SCAN and HSE06. HSE06 relaxed those starts. To find two states that a downhill path joins, one charge's structure is then given the other charge and relaxed. Each method relaxed both states at those spins, and followed each along the line through the minima, with closed shells kept unpolarised. Lower electronic states were searched for at both minima's structures, and not at the other points. The points take a looser SCF tolerance than the default, which moved a test's energy by under 0.2 meV. Where the carrier leaves its orbital on the defect, the difference of the two curves is extended as a straight line. Levels have Kumagai and Oba's correction (Phys. Rev. B 89, 195205), and count from that method's own band edges. The ions beyond the cell are added, as a second vibration that a point charge displaces, to the relaxation energies, Huang–Rhys factors, light, barriers and cross-sections. Cross-sections follow Alkauskas, Yan and Van de Walle (Phys. Rev. B 90, 075202), on each method's anharmonic curves. All take HSE06's electron–phonon coupling with the bands within 26 meV of the edge, uncorrected for the cell's charge, and a point charge's Sommerfeld factor at HSE06's harmonic mean mass. That analysis is by our own code. There is no spin–orbit coupling, dispersion term, vibrational entropy or narrowing of the gap by vibrations.", "lab_check": {"result": "This kind missed most of the marks that were set before it was compared with measurements. Only its levels passed. The figures are HSE06's, mostly for Si, Ge and GaN, and no gate oxide or silicon nitride was checked.", "levels": "Passed in HSE06 and DD-r²SCAN, and missed in the other two. 55 of 57 were found, and missed by 0.13 eV on average (10% of the gap), and by up to 0.67. DD-r²SCAN's missed by 0.13, HISS's by 0.18 and r²SCAN's by 0.28. Differences within a host missed by 0.14 eV, which is 90% of their mean size, though those over 0.2 eV had the right sign in 93% of pairs. The only three in oxides (Ga₂O₃ and ZnO) were all about 0.4 eV too shallow (34 to 71% of their depth). HSE06's gaps of GaN and AlN are 8% too narrow, and the other hybrids' 5 to 16% too wide. Oxides' gaps may be further off.", "relaxation_energies": "Missed. 20 were too large by 0.17 eV on average (53% of the measured mean), as an offset and not a factor, and the other hybrids' were larger still. In GaN about 0.07 eV of that comes from how the measured ones are defined. Changes within a host were good to 28%, and those over 0.1 eV had the right sign in 96% of pairs. Ten phonon energies were 37% too low, largely as they leave out the ions beyond the cell.", "light": "Missed. All 16 energies were too low, by 0.45 eV on average (17%; DD-r²SCAN's missed by 12% and HISS's by 11%) and by up to 1.3 in ZnO, though changes over 0.2 eV within a host all had the right sign. Ten widths in GaN were within 11% on average, but their order was unreliable.", "cross_sections": "Missed badly. 30 of 44 got a value. The 16 that release under three times their relaxation energy were off by a median factor of 10, and by up to 10⁵. The other 14 were off by a median factor of about 6,000, and by up to 10¹⁰ or more, nearly all too low, as were all 7 at attractive centres.", "barriers": "Missed. The cross-sections' own had a value for only 11, which missed by 0.02 eV on average, or as much as their size. Of the 16 classical barriers on the curves, 8 were under 0.1 eV, and the rest were 0.12 to 2.3 eV. So a high barrier or a small cross-section here doesn't show that the real capture is slow."}, "known_error": "A random sample, of 69 levels of 25 defects, was repeated in HSE06 in a cell about twice as large, at one k-point. In gaps over 2 eV the levels moved by 0.3% of the gap on average, the relaxation energies by 1.5% of their mean and the barriers by 5% of theirs. In narrower gaps those were 1.3%, 7% and 27%, the last mostly in a few cases. Cross-sections typically moved under twofold, but at worst by over 10⁵ (in Ge). By the later, fuller set of those repeats, about one in nine distances between the minima, and one in seven Huang–Rhys factors, moved by 10% or more. Searching 26 crossings in all coordinates changed their barriers by about 20% of their mean, and lowered 5 by over 0.1 eV. In a small cell, VASP's HSE06 repeated 172 sums of the two relaxation energies to 0.3% of their mean in the wider gaps, and to 0.5% in the narrower. In one more it ended in another electronic state, and was 55% higher. A barrier that rests on an extended curve is rough. Searching 47 defects again, with three times the random moves, found a state that was over 0.1 eV lower at 5 of their 154 stable charges (3%), all in oxides.", "definitions": "Q is the mass-weighted distance along the straight line from the higher charge's minimum (x = 0) to the lower's (x = 1). A charge's relaxation energy is its energy at the other's structure above its own minimum. Its phonon energy is from the cell's curvature along Q about that minimum, and its Huang–Rhys factor counts the phonons in its relaxation. A barrier on the curves is the least classical energy at which the two states meet, with the carrier at its band's edge. Tunnelling or a crossing off the line can make a real activation energy far lower, and a repulsive centre's field adds to it. Marcus's is (released − λ)²/4λ, for the mean relaxation energy λ, where the two are within twofold. A capture is inverted if it releases more than the final charge's relaxation energy. Light's energies are vertical ones, between the level and that band's edge. They're given where they lie in the gap and both charges keep the carrier on the defect, and don't show that it glows. A width is at half height, for a Gaussian. It takes one vibration along the line for all those in the cell, and so is narrower than they would give wherever soft and stiff ones both take part. A cross-section is for direct capture by many phonons alone, into one final structure, and is the coefficient over √(3kT/m), with the density-of-states mass. It leaves out capture through excited or hydrogen-like states, other vibrations, Auger capture and light, so a real one can be far larger. The carrier is taken to be in its band, though many oxides trap holes by themselves. A host's atom between the sites, with an empty site beside it, has sometimes just swung aside by about 1 Å, with its bonds whole. A small v is a vacancy.", "notes_with_values_in_HSE06_unless_they_name_another_method": ["Some of these results are doubtful; see the notes after them."], "band_gap_eV": {"HSE06": 3.77, "DD-r²SCAN": 5.0, "HISS": 5.04, "r²SCAN": 2.5}, "level_above_valence_band_eV": {"HSE06": 3.73, "DD-r²SCAN": 4.32, "HISS": 4.3, "r²SCAN": 2.96}, "distance_between_the_minima_u½Å": {"HSE06": 0.79, "DD-r²SCAN": 0.8, "HISS": 0.81, "r²SCAN": 0.75}, "longest_move_of_an_atom_Å": {"HSE06": 0.04, "DD-r²SCAN": 0.05, "HISS": 0.05, "r²SCAN": 0.04}, "part_of_each_relaxation_energy_from_ions_beyond_the_cell_eV": 0.32, "states": [{"charge": 0, "net_spin_μB": 2, "structure_in_HSE06": "One Os lies on a 6-fold site of Ge, with 6 O at 1.95 to 1.97 Å.", "relaxation_energy_eV": {"HSE06": 0.74, "DD-r²SCAN": 0.78, "HISS": 0.81, "r²SCAN": 0.68}, "phonon_energy_meV": {"HSE06": 75, "DD-r²SCAN": 77, "HISS": 79, "r²SCAN": 72}, "Huang_Rhys_factor": {"HSE06": 9.1, "DD-r²SCAN": 9.5, "HISS": 9.7, "r²SCAN": 8.5}}, {"charge": -1, "net_spin_μB": 1, "structure_in_HSE06": "One Os lies on a 6-fold site of Ge, with 6 O at 1.99 to 2.01 Å.", "relaxation_energy_eV": {"HSE06": 0.72, "DD-r²SCAN": 0.76, "HISS": 0.8, "r²SCAN": 0.58}, "phonon_energy_meV": {"HSE06": 73, "DD-r²SCAN": 76, "HISS": 78, "r²SCAN": 70}, "Huang_Rhys_factor": {"HSE06": 8.9, "DD-r²SCAN": 9.4, "HISS": 9.6, "r²SCAN": 7.1}}], "electron_capture": {"reaction": "Os_Ge(0) + e⁻ → Os_Ge(-1)", "centre": "neutral", "energy_released_eV": {"HSE06": 0.04, "DD-r²SCAN": 0.68, "HISS": 0.74, "r²SCAN": -0.45}, "barrier_on_the_curves_eV": {"DD-r²SCAN": 0.0, "HISS": 0.0}, "Marcus's_barrier_eV": {"HSE06": 0.16, "DD-r²SCAN": 0.0, "HISS": 0.0, "r²SCAN": 0.46}, "absorbed_light_that_frees_the_carrier_eV": {"HSE06": 0.78, "DD-r²SCAN": 1.46, "HISS": 1.55, "r²SCAN": 0.23}, "doubts_on_the_cross_section": "The coupling along the line is very weak, as it is where symmetry forbids it, so other vibrations, or a band just past the edge, may carry the capture.", "direct_multiphonon_cross_section_at_300_K_cm²": {"HSE06": 2e-24, "DD-r²SCAN": 4.8e-22, "HISS": 5.1e-22}, "its_range_among_the_hybrids_in_decades": 2.4, "in_HSE06": {"coupling_eV_per_u½Å": 0.0, "coupling_taken_at": "Os_Ge(-1)", "Sommerfeld_factor_at_300_K": 1.0, "coefficient_at_300_K_cm³_per_s": 4.5e-17, "cross_section_cm²": {"150 K": 1.3e-24, "450 K": 4e-24}, "its_activation_energy_near_300_K_eV": 0.04}}, "hole_capture": {"reaction": "Os_Ge(-1) + h⁺ → Os_Ge(0)", "centre": "attractive", "energy_released_eV": {"HSE06": 3.73, "DD-r²SCAN": 4.32, "HISS": 4.3, "r²SCAN": 2.96}, "barrier_on_the_curves_eV": {"HSE06": "over 2.5", "DD-r²SCAN": "over 2.5", "HISS": "over 2.5"}, "Marcus's_barrier_eV": {"HSE06": "over 2.5", "DD-r²SCAN": "over 2.5", "HISS": "over 2.5", "r²SCAN": 2.16}, "emitted_light_eV": {"HSE06": 3.0, "DD-r²SCAN": 3.54, "HISS": 3.49, "r²SCAN": 2.28}, "its_width_at_0_K_eV": {"HSE06": 0.58, "DD-r²SCAN": 0.6, "HISS": 0.61, "r²SCAN": 0.56}, "doubts_on_the_cross_section": "In HSE06 the capture releases over three times its relaxation energy, where one vibration gives far too little, and other routes usually take over. The coupling along the line is very weak, as it is where symmetry forbids it, so other vibrations, or a band just past the edge, may carry the capture. An attractive centre often captures much faster through its hydrogen-like states.", "direct_multiphonon_cross_section_at_300_K_cm²": {"HSE06": "under 1e-24", "DD-r²SCAN": "under 1e-24", "HISS": "under 1e-24", "r²SCAN": "under 1e-24"}, "in_HSE06": {"coupling_eV_per_u½Å": 0.0003, "coupling_taken_at": "Os_Ge(0)", "Sommerfeld_factor_at_300_K": 14.0}}, "agreement_between_methods": {"the_level_lies": {"in the gap's upper half": "HSE06, DD-r²SCAN and HISS", "outside the gap": "r²SCAN"}, "the_lower_barrier_on_the_curves_is": {"the electron's": "HSE06, DD-r²SCAN, HISS and r²SCAN"}, "the_electron's_capture_is": {"not inverted": "HSE06, DD-r²SCAN, HISS and r²SCAN"}, "the_hole's_capture_is": {"inverted": "HSE06, DD-r²SCAN, HISS and r²SCAN"}, "range_of_λ_among_the_hybrids_as_percent_of_its_mean": 10}, "atoms_in_HSE06": {"orbital_that_takes_the_carrier": "By Löwdin's projections at x = 0.5 and one k-point, which can make like atoms differ, it has 72% on Os1 (mostly d), and 0% on the half of the atoms that is furthest from the defect.", "bonds_and_near_distances_that_change_most_Å_from_0_to_-1": ["Ge1–O3 1.894 → 1.847", "Ge4–O6 1.894 → 1.847", "Ge2–O4 1.894 → 1.847", "Ge3–O5 1.894 → 1.847", "O3–Os1 1.966 → 2.011", "O6–Os1 1.966 → 2.011"], "columns": "atom | place at x = 0, in Å from the defect's middle | move to x = 1, in Å | moments at x = 0 and 1, in μB | Bader charges likewise", "nearest_atoms": ["Os1 | 0.00 0.00 0.00 | 0.00 0.00 0.00 | 1.45 0.80 | 2.17 1.76", "O1 | -1.38 -1.38 0.00 | -0.02 -0.02 0.00 | 0.08 0.05 | -1.24 -1.25", "O2 | 1.38 1.38 0.00 | 0.02 0.02 0.00 | 0.08 0.05 | -1.24 -1.25", "O3 | -0.87 0.87 -1.53 | -0.02 0.02 -0.04 | 0.07 0.02 | -1.23 -1.27", "O4 | -0.87 0.87 1.53 | -0.02 0.02 0.04 | 0.07 0.02 | -1.23 -1.27", "O5 | 0.87 -0.87 -1.53 | 0.02 -0.02 -0.04 | 0.07 0.02 | -1.23 -1.27", "O6 | 0.87 -0.87 1.53 | 0.02 -0.02 0.04 | 0.07 0.02 | -1.23 -1.27", "Ge1 | -2.21 2.21 -1.45 | 0.01 -0.01 0.00 | 0.00 0.00 | 2.63 2.63", "Ge2 | -2.21 2.21 1.45 | 0.01 -0.01 0.00 | 0.00 0.00 | 2.63 2.63", "Ge3 | 2.21 -2.21 -1.45 | -0.01 0.01 0.00 | 0.00 0.00 | 2.63 2.63", "Ge4 | 2.21 -2.21 1.45 | -0.01 0.01 0.00 | 0.00 0.00 | 2.63 2.63"]}, "curves_in_HSE06": {"columns": "x | Q in u½Å | the cell's energy in eV above its own minimum, of Os_Ge(0) | of Os_Ge(-1). Brackets mark a point that the curve leaves out, as one charge's electrons are changing their state there or before it, and a dash one that wasn't obtained.", "points": ["-2.50 | -1.97 | 2.601 | –", "-1.84 | -1.44 | 1.401 | –", "-1.20 | -0.95 | 0.601 | (1.392)", "-0.58 | -0.46 | 0.140 | 0.983", "0.00 | 0.00 | 0.000 | 0.395", "0.25 | 0.20 | 0.026 | 0.223", "0.50 | 0.39 | 0.103 | 0.099", "0.75 | 0.59 | 0.232 | 0.025", "1.00 | 0.79 | 0.413 | 0.000", "1.59 | 1.25 | 1.047 | 0.141", "2.22 | 1.75 | 2.035 | 0.602", "2.86 | 2.25 | 3.368 | 1.402", "3.52 | 2.77 | 5.117 | 2.603"]}, "host_crystal": {"primitive_cell_Å": ["0.0000 0.0000 2.8701", "4.4116 0.0000 0.0000", "0.0000 4.4116 0.0000"], "supercell_matrix": [[3, 0, 2], [-3, 2, 0], [-3, 0, 2]], "nearest_image_Å": 12.3, "means_over_directions_in_r²SCAN": {"optical_permittivity": 4.02, "static_permittivity": 13.1, "mean_longitudinal_optical_phonon_meV": 91}, "masses_of_one_band_and_valley_in_HSE06": {"electron": {"density_of_states": 0.27, "harmonic_mean": 0.27}, "hole": {"density_of_states": 1.3, "harmonic_mean": 1.3}}}, "notes_on_the_results": {"notes_with_values_in_HSE06_unless_they_name_another_method": ["In r²SCAN the level lies outside the gap, so one of the two charges would give up its carrier to a band."]}, "run_times": ["HSE06 relaxation and search for lower electronic states in our DFT code, 3 runs (144 atoms): 27 to 38 s each on one H100.", "HSE06 in our DFT code: both charges' relaxations, the points of both curves, and the searches for lower electronic states (144 atoms): 197 s on one H100.", "HSE06 relaxation of the perfect supercell, and band edges in the primitive cell, in our DFT code (144 atoms): 15 s on one H100.", "HSE06 electron–phonon couplings with the band edges in our DFT code (144 atoms): 134 s on one H100.", "DD-r²SCAN in our DFT code: both charges' relaxations, the points of both curves, and the searches for lower electronic states (144 atoms): 238 s on one H100.", "DD-r²SCAN relaxation of the perfect supercell, and band edges in the primitive cell, in our DFT code (144 atoms): 16 s on one H100.", "HISS in our DFT code: both charges' relaxations, the points of both curves, and the searches for lower electronic states (144 atoms): 248 s on one H100.", "HISS relaxation of the perfect supercell, and band edges in the primitive cell, in our DFT code (144 atoms): 26 s on one H100.", "r²SCAN in our DFT code: both charges' relaxations, the points of both curves, and the searches for lower electronic states (144 atoms): 926 s on 32 vCPUs (AMD EPYC 9755).", "r²SCAN relaxation of the perfect supercell, and band edges in the primitive cell, in our DFT code (144 atoms): 33 s on 32 vCPUs (Intel Xeon)."]}